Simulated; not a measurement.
{"formula": "ScV2Ga4", "space_group": "I4/mmm", "property": "surface energy and work function", "of": {"face": "(1 0 1)", "termination": "2 Ga, with V at 0.21 Å beneath it as cut"}, "method": {"name": "r²SCAN on a slab", "program": "dft", "known_error": "In our r²SCAN tests on four faces of Fe and Ni, work functions were 0.25 to 1.0 eV too low, and Fe's mean surface energy matched measurement; other magnets' are untested."}, "notes": ["The slab was started in the crystal's magnetic order, and no other was tried at the face.", "The surface stress is rough: in our test on one face of a metal, it went from 0.8 to 1.9 N/m with the mesh and the thickness.", "The moments are sizes, for each element's outermost atoms, however deep those lie. Each is within a sphere whose radius is about 0.4 of its atom's shortest bond, so a change in that bond at the face changes the value by that alone.", "The slab is bare and stoichiometric. A learned potential (PET-OMat) chose its cut and starting positions, from which r²SCAN relaxed it. A reconstruction may have been missed, and no other thickness was tried."], "caution": "The crystal's structure or ground state is in some doubt; see the notes after the results.", "values": {"surface_energy_J_per_m2": 1.52, "work_function_eV": 4.63, "tensile_surface_stress_averaged_over_directions_N_per_m": 1.5, "outer_atoms_move_out_from_slab_middle_A": {"Ga": 0.03}, "moment_within_spheres_of_topmost_atoms_μB": {"V": 2.01}, "their_moment_within_spheres_in_the_crystal_μB": {"V": 1.57}}, "structure": {"cell": {"a": 6.468, "c": 5.24}, "sites": [["Sc", "2a", 0, 0, 0], ["V", "4d", 0, 0.5, 0.25], ["Ga", "8h", 0.301, 0.301, 0]], "relaxed_in": "r²SCAN", "starting_structure": "a calculated one from the Materials Project", "slab": {"atoms": 42, "thickness_A": 12.2, "surface_cell": {"a": 6.47, "b": 8.32, "gamma": 90.0}}}, "ground_state": {"method": "r²SCAN", "program": "dft", "energy_above_hull_meV_per_atom": 0, "magnetic_order": "antiferromagnetic"}, "notes_on_the_results": {"notes": ["The cut breaks 14.9 Ga–Ga (2.57 to 2.78 Å), 14.9 Sc–Ga (3.19 Å), 14.9 V–Ga (2.68 Å), 7.4 Sc–V (3.49 Å) and 3.7 V–V (2.62 Å) bonds per nm², for the two new faces together.", "The remaining notes are on the crystal's structure and ground state.", "Only some starts reach its moments, and DFT often gives such a metal moments that the real one lacks, so this one's may not be real."]}, "run_times": {"this_property": ["The learned potential PET-OMat, first guess at the structure, which DFT may not use (14 atoms): 7 s on 4 vCPUs (Intel Xeon).", "The learned potential PET-OMat, screening and relaxations of candidate slabs, 4 runs: from 60 s (at most 96 atoms, 1 face) to 3.1 min (at most 96 atoms, 9 faces) on 16 vCPUs (AMD EPYC), summing to 7.2 min.", "r²SCAN relaxation in a fixed cell, 3 runs (spin-polarised, cell with vacuum): from 76 s (28 atoms, 42 k-points, 5 steps) to 2.0 min (42 atoms, 30 k-points, 6 steps) on 16 vCPUs (AMD EPYC), summing to 4.9 min.", "r²SCAN single point, 6 runs (spin-polarised): from 42 s (14 atoms, 1,089 k-points) to 2.2 min (42 atoms, 66 k-points, cell with vacuum) on 16 vCPUs (AMD EPYC), summing to 8.2 min.", "Together these used 5.4 vCPU-hours.", "These runs were for 3 cuts of its faces together."]}}